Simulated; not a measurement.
{"formula": "Zn3Mn2Si4O14", "space_group": "C2/c", "property": "magnetic ground state among collinear orders", "method": {"name": "r²SCAN+U (U = 1.7 eV on Mn)", "program": "dft", "known_error": "On oxides and halides with a U in our tests, it told rightly whether a magnet has a net moment or is an antiferromagnet in 158 of 184, missed measured ordered moments by 0.3 μB on average, and gave an order to 10 of 11 that really have none. Its competing phases and elements may have used any of our builds. Put on one zero, their energies agreed within 0.13 meV per atom in nine of ten, but about one magnetic run in fifty ended in another state."}, "notes": ["The moments are spins alone, and a site's is that within a sphere whose radius is about 0.4 of its atom's shortest bond.", "A label such as Mn1 counts that element's sites, in the structure's order.", "In our tests on oxides, the gap in r²SCAN with a U missed measured ones by 0.5 eV on average, and was about as often too wide as too narrow."], "caution": "Some of these results are doubtful; see the notes after them.", "values": {"magnetic_order": "ferromagnetic", "kind_of_order_is_decided_in_this_method": false, "net_moment_μB_per_formula_unit": 8.0, "magnetisation_T": 0.36, "site_moments_μB": {"Mn1": 3.29, "Mn2": 3.36, "O2": 0.03, "O4": 0.04}, "list_of_orders": [{"order": "spins opposed in none of the Mn1–Mn2 pairs at 2.94 Å, none of the Mn2–Mn2 pairs at 5.88 Å, all of the Mn1–Mn2 pairs at 6.56 Å and half of the Mn2–Mn2 pairs at 6.93 Å", "energy_meV_per_magnetic_atom": -0.2}, {"order": "parallel spins", "energy_meV_per_magnetic_atom": 0}, {"order": "spins opposed in none of the Mn1–Mn2 pairs at 2.94 Å, none of the Mn2–Mn2 pairs at 5.88 Å, none of the Mn1–Mn2 pairs at 6.56 Å and all of the Mn2–Mn2 pairs at 6.93 Å", "energy_meV_per_magnetic_atom": 0.0}, {"order": "spins opposed in all of the Mn1–Mn2 pairs at 2.94 Å, none of the Mn2–Mn2 pairs at 5.88 Å, all of the Mn1–Mn2 pairs at 6.56 Å and all of the Mn2–Mn2 pairs at 6.93 Å", "energy_meV_per_magnetic_atom": 11.0}]}, "structure": {"cell": {"a": 16.433, "b": 7.686, "c": 9.837, "beta": 123}, "sites": [["Zn", "4e", 0, 0.3983, 0.25], ["Zn", "8f", 0.1643, 0.1127, 0.393], ["Mn", "4a", 0, 0, 0], ["Mn", "4e", 0, 0.7907, 0.25], ["Si", "8f", 0.1194, 0.3645, 0.1034], ["Si", "8f", 0.1836, 0.276, 0.703], ["O", "8f", 0.0496, 0.4042, 0.9108], ["O", "8f", 0.0678, 0.2428, 0.1745], ["O", "8f", 0.0745, 0.0401, 0.9109], ["O", "8f", 0.1032, 0.1342, 0.675], ["O", "8f", 0.1507, 0.468, 0.7243], ["O", "8f", 0.2039, 0.297, 0.5609], ["O", "8f", 0.2168, 0.2774, 0.1296]], "relaxed_in": "r²SCAN+U (U = 1.7 eV on Mn)", "starting_structure": "a calculated one from the Alexandria database"}, "ground_state": {"method": "r²SCAN+U", "program": "dft", "energy_above_hull_meV_per_atom": 82}, "notes_on_the_results": {"notes": ["By their coarse meshes of k-points, the list's energies can be several meV off.", "The magnetic order is undecided, since the lowest states are too close to rank with confidence. One of them has opposed spins and no net moment, and the values are for another.", "No state is clearly lower than this one, of those found from 12 collinear starts. The list's distances and energies, per Mn, are from rougher runs with fewer k-points, on the structure relaxed from parallel spins. With the full k-points, and relaxed only where that promised a gain, the best other state lies 0.2 meV per Mn lower. That is so slight that parallel spins are shown by convention. In the rougher runs, an opposed order at 0.0 meV per Mn has a gap in r²SCAN+U that is 0.06 eV wider than parallel spins'. The list leaves out further states, from +2.9 up.", "The electrons with a U may settle in several states, and this is the lowest that a search found in this cell."]}}